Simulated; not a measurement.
{"formula": "C4H12AgNS5", "space_group": "Cc", "property": "band gap under pressure", "method": {"name": "r²SCAN+rVV10, from cells of slightly less and more volume with the shape and atoms relaxed, at 0 K", "program": "dft", "known_error": "In our tests of r²SCAN on nine mostly stiff crystals without moments, the gap's dE/d ln V was on average 1.0 eV from the measured one and its dE/dP 7 meV per GPa, though a soft crystal's error per GPa can be many times that."}, "notes": ["Its molecules, chains or layers are only weakly bound to one another, so the modulus, and any slope per GPa, is rough.", "The remaining notes are on the crystal's structure and ground state.", "r²SCAN+rVV10 puts Cu's and Ag's filled d levels too high, so such a compound's gap is typically 0.6 to 1.1 eV too narrow, and can close."], "caution": "Some of these results are doubtful; see the notes after them.", "values": {"gap_slope_with_pressure_meV_per_GPa": -56.8, "gap_slope_with_log_volume_eV": 0.71, "least_direct_gap_slope_with_log_volume_eV": 0.73, "hydrostatic_bulk_modulus_GPa": 12.4}, "structure": {"cell": {"a": 10.742, "b": 18.007, "c": 7.054, "beta": 124.45}, "sites": [["Ag", "4a", -0.0143, 0.0195, -0.0062], ["C", "4a", 0.0168, 0.3137, 0.0342], ["C", "4a", 0.0463, 0.3159, 0.7156], ["C", "4a", 0.0718, 0.4304, 0.9204], ["C", "4a", 0.2645, 0.3338, 0.1085], ["N", "4a", 0.0997, 0.3487, 0.9444], ["H", "4a", 0.0375, 0.2541, 0.0479], ["H", "4a", 0.06, 0.3373, 0.203], ["H", "4a", 0.0665, 0.2563, 0.738], ["H", "4a", 0.1166, 0.4531, 0.0905], ["H", "4a", 0.1107, 0.3413, 0.6565], ["H", "4a", 0.1319, 0.4542, 0.8517], ["H", "4a", 0.2807, 0.2739, 0.1137], ["H", "4a", 0.3005, 0.355, 0.2769], ["H", "4a", 0.3253, 0.3616, 0.0474], ["H", "4a", 0.3971, 0.174, 0.4148], ["H", "4a", 0.4264, 0.172, 0.0975], ["H", "4a", 0.4505, 0.0603, 0.3049], ["S", "4a", 0.1546, 0.1195, 0.9929], ["S", "4a", 0.178, 0.1482, 0.5345], ["S", "4a", 0.2043, 0.0729, 0.7775], ["S", "4a", 0.3445, 0.4311, 0.6547], ["S", "4a", 0.4501, 0.3314, 0.8072]], "relaxed_in": "r²SCAN+rVV10", "starting_structure": "a calculated one from the Materials Project"}, "ground_state": {"method": "r²SCAN+rVV10", "program": "dft", "energy_above_hull_meV_per_atom": 89, "band_gap_eV": 1.97, "magnetic_order": "none"}, "notes_on_the_results": {"notes": ["With 2% less and more volume (steps of 0.02 in ln V), and the shape and atoms relaxed, the pressure changes by +0.27 and −0.23 GPa, which is a bulk modulus of 12.4 GPa. Each 1% of volume changes a by 0.30%, b by 0.34% and c by 0.39%, and the angles too.", "The r²SCAN+rVV10 gap changes by −14 meV when squeezed and by +14 meV when stretched, so dE/d ln V is 0.71 eV and dE/dP is −56.8 meV per GPa.", "The least direct gap changes by −14 meV when squeezed and by +15 meV when stretched, so its dE/d ln V is 0.73 eV and its dE/dP is −59.2 meV per GPa.", "A slope of under 1 eV in the volume is within the method's error, so even its sign is unsure."]}, "run_times": {"this_property": ["r²SCAN+rVV10 relaxation in a fixed cell, 9 runs (46 atoms, 72 k-points): from 33 s to 3.2 min (both of those: 5 steps) on 16 vCPUs, summing to 11 min.", "r²SCAN+rVV10 single point with band energies, 3 runs (46 atoms, 24 k-points): from 15 s (bands at 53 k-points) to 44 s (bands at 40 k-points) on 16 vCPUs, summing to 78 s.", "Together these used 3.4 vCPU-hours."]}}